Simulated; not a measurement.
{"formula": "Cu2CmO4", "space_group": "I4_1/a", "property": "electric field gradients and quadrupole couplings", "method": {"name": "r²SCAN+U (U = 3 eV on Cu)", "program": "dft", "known_error": "In our tests on 74 crystals, none a known magnet or with a U, 83 quadrupole couplings lay typically 10% from the measured ones, but small ones can be far off, and in four salts with nearly degenerate d orbitals Fe's Mössbauer splittings were mostly 1.6 to 3 times too large."}, "notes": ["The gradients are for atoms at rest. Vzz is the tensor's principal value of largest size. A coupling is the size of eQVzz/h, for the isotope's tabulated quadrupole moment Q (Stone, IAEA, INDC(NDS)-0833, 2021).", "Spin–orbit coupling is left out, which can move the gradients at and beside Cm. In our tests it moved some heavy elements' by next to nothing, and Bi's in Bi₂Se₃ by over half.", "The remaining notes are on the crystal's structure and ground state.", "Nearly all the compounds of Cm from which the hull is built are copies of like elements' compounds, so a missing competing phase is likelier than usual.", "The ground state's two gaps alone don't show whether spin–orbit coupling has inverted the bands.", "In our tests on ten oxides and oxychlorides of divalent Cu, the gap in r²SCAN with a U missed measured ones by 0.4 eV on average, and was from 1.0 too narrow to 0.4 too wide.", "With spin–orbit coupling a gap in r²SCAN+U is usually too narrow, unless the bands are inverted, so it needn't be nearer the real one than the gap without.", "r²SCAN+U can choose the wrong magnetic order, or give one to a crystal that really has none."], "caution": "Some of these results are doubtful; see the notes after them.", "values": {"sites": {"Cu": {"Vzz_1e21_V_per_m2": -9.62, "asymmetry": 0.13, "isotope": "63Cu", "quadrupole_coupling_size_MHz": 51.2, "highest_NQR_line_MHz": 25.6}, "Cm": {"Vzz_1e21_V_per_m2": null}, "O": {"Vzz_1e21_V_per_m2": 9.7, "asymmetry": 0.62, "isotope": "17O", "quadrupole_coupling_size_MHz": 6.0, "highest_NQR_line_MHz": 1.69}}}, "structure": {"origin_choice": 2, "cell": {"a": 5.76, "c": 9.676}, "sites": [["Cu", "8c", 0, 0, 0], ["Cm", "4b", 0, 0.25, 0.625], ["O", "16f", 0.1436, 0.0341, 0.8237]], "relaxed_in": "r²SCAN+U (U = 3 eV on Cu)", "starting_structure": "a guess, made by putting other elements into another crystal's structure, with its cell estimated from like compounds, by learned potentials and a fit to DFT's volumes"}, "ground_state": {"method": "r²SCAN+U", "program": "dft", "energy_above_hull_meV_per_atom": 0, "magnetic_order": "antiferromagnetic", "kind_of_order_is_decided_in_this_method": false}, "notes_on_the_results": {"notes": ["In 10²¹ V/m², Vzz comes out as +6.91 (asymmetry 0.85) at Cm. That isn't given as a value, since the f shell may be partly filled, and this calculation can't be relied on for which of its orbitals are filled.", "Among the atoms of Cu, Vzz lies along 4 different directions.", "By Löwdin's projections, Cu's d orbitals hold 9.23 electrons, and dxy + dx²−y² − (dxz + dyz)/2 − dz² is −0.64, with z along the axis of Vzz. These counts move charge from anions to cations, so they compare only between sites with like neighbours, and to about 0.03 electron. A positive imbalance makes Vzz more positive, but uneven p orbitals, which aren't counted, often outweigh it.", "The gradients are those of the magnetic state, whose order, uneven filling of the orbitals or slight distortion can give a site a gradient or an asymmetry that the structure's symmetry forbids. Where it makes a site's atoms differ, the largest is given. Vzz runs from −9.62 to −7.36 at Cu and from +9.22 to +9.70 at O. An NQR line leaves out the hyperfine field of that order, which would split it.", "Where the asymmetry is near 1, Vzz's sign and axis say little.", "The remaining notes are on the crystal's structure and ground state.", "The magnetic order is undecided, since the runs disagree on how the lowest states rank.", "In its magnetic order, a distortion strains the crystal by up to 2.1% and shifts atoms by up to 0.06 Å, which is averaged out in the structure that is given.", "The electrons with a U may settle in several states, and this is the lowest that a search found in this cell."]}, "run_times": {"this_property": ["r²SCAN+U single point with electric field gradients (14 atoms, 256 k-points, spin-polarised): 2.5 min on 16 vCPUs (Intel Xeon).", "r²SCAN+U single point (14 atoms, 256 k-points, spin-polarised): 3.3 min on 16 vCPUs (Intel Xeon).", "Together these used 93 vCPU-minutes."]}}